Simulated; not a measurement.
{"material": "Mo(110) on PtCoO₂(01−12) (delafossite structure)", "family": "metal films on ceramics with which they would react", "design": {"metal": "Mo(110)", "substrate": "PtCoO2(01-12)"}, "interface": "Mo(110) on PtCoO₂(01−12) (delafossite structure)", "metal_structure": "bcc", "model": "A clean film on a clean face, at 0 K. It is strained to a common cell with at least six of its atoms to a layer, and never to a smaller one or a multiple of that, even where the two lattices match, so it usually meets the face at many different sites. The work of adhesion is the work to part them, or twice the metal's surface energy if that is less. The contact angle follows from it by the Young–Dupré equation.", "method": "r²SCAN+rVV10 with PAW at 450 eV, in the DFT code. The learned potential PET-MAD searched for the face's reconstruction and the film's placing, and DFT relaxed the lowest that it found, with the ceramic's lower half held and the film's outer layers rigid. There is no dipole correction. Each material's crystal and surface energy, and an insulator's band edges, were calculated once beforehand, and aren't among this design's timed runs.", "check_against_measurements": {"summary": "This method failed its check. On 45 pairs that would react, changes in the work of adhesion were 1.3 J/m² from those of liquid drops, mostly read at second hand, where 0.45 was allowed and predicting none gives 0.94. Under half of the large changes had the right sign. The drops' works were divided by 0.78, for temperature. A real drop lies on the products of its reaction, while this film lies on the unreacted crystal. The angle was not scored, and the height and any barrier are unchecked.", "properties": {}}, "known_limit": "There is no Hubbard U, and no spin unless the metal is a magnet, so the oxide's metal ions at the cut face may be poorly described.", "work_of_adhesion_J_per_m2": 3.87, "work_to_part_J_per_m2": 3.87, "work_to_part_before_sides_relax_J_per_m2": 4.28, "work_to_part_by_PET_MAD_J_per_m2": 3.43, "given_back_as_sides_relax_J_per_m2": {"film": 0.08, "ceramic": 0.32}, "contact_angle_degrees": 81, "metal_surface_energy_J_per_m2": 3.37, "ceramic_surface_energy_mean_of_both_faces_J_per_m2": 1.89, "first_layer_above_highest_ceramic_atom_angstrom": 1.73, "first_layer_to_nearest_ceramic_atom": {"Mo–O": {"least_angstrom": 2.0, "mean_angstrom": 2.57, "film_atoms": 10, "film_atoms_near_the_least": 5, "near_means_within_angstrom": 0.35}, "Mo–Co": {"least_angstrom": 2.61, "mean_angstrom": 3.0, "film_atoms": 10, "film_atoms_near_the_least": 5, "near_means_within_angstrom": 0.35}, "Mo–Pt": {"least_angstrom": 2.71, "mean_angstrom": 3.07, "film_atoms": 10, "film_atoms_near_the_least": 6, "near_means_within_angstrom": 0.35}}, "in_the_top_angstrom_of_a_cell_of_the_bare_face": "1 O, 1 Co and 1 Pt", "area_angstrom2": 69.0, "film_principal_strains": [0.003, -0.0149], "angle_as_laid_between_film_shortest_in_plane_bond_and_face_shortest_repeat_degrees": 43.1, "k_mesh": [4, 3, 1], "crystals": ["PtCoO₂ is indexed in R-3m, with a = 2.811 Å, c = 17.763 Å, as DFT relaxed it. It started from the Materials Project's entry mp-19210, which PET-MAD relaxed first."], "structure_relaxed_by_PET_MAD": {"cell_angstrom": [[2.811, 6.14, 0.0], [-8.434, 6.14, 0.0], [0.0, 0.0, 27.616]], "elements": ["O", "O", "O", "O", "Co", "Co", "Co", "Co", "Pt", "Pt", "Pt", "Pt", "O", "O", "O", "O", "O", "O", "O", "O", "Co", "Co", "Co", "Co", "Pt", "Pt", "Pt", "Pt", "O", "O", "O", "O", "O", "O", "O", "O", "Co", "Co", "Co", "Co", "Pt", "Pt", "Pt", "Pt", "O", "O", "O", "O", "O", "O", "O", "O", "Co", "Co", "Co", "Co", "Pt", "Pt", "Pt", "Pt", "O", "O", "O", "O", "Mo", "Mo", "Mo", "Mo", "Mo", "Mo", "Mo", "Mo", "Mo", "Mo", "Mo", "Mo", "Mo", "Mo", "Mo", "Mo", "Mo", "Mo", "Mo", "Mo", "Mo", "Mo", "Mo", "Mo", "Mo", "Mo", "Mo", "Mo", "Mo", "Mo", "Mo", "Mo", "Mo", "Mo", "Mo", "Mo", "Mo", "Mo", "Mo", "Mo"], "positions_angstrom": [[-5.624, 9.327, 5.5], [-2.812, 9.327, 5.5], [-0.001, 3.188, 5.5], [-2.812, 3.188, 5.5], [-4.218, 10.397, 6.016], [-4.218, 4.258, 6.016], [1.405, 4.258, 6.016], [-1.407, 4.258, 6.016], [-5.624, 7.451, 6.072], [-2.812, 7.451, 6.072], [-0.001, 1.312, 6.072], [-0.001, 7.451, 6.072], [-5.623, 11.619, 6.495], [-5.623, 5.479, 6.495], [-0.001, 5.479, 6.495], [-2.812, 5.479, 6.495], [-4.217, 9.992, 7.828], [-4.217, 3.852, 7.828], [1.406, 3.852, 7.828], [-1.406, 3.852, 7.828], [-5.623, 11.143, 8.325], [-5.623, 5.004, 8.325], [0.0, 5.004, 8.325], [-2.811, 5.004, 8.325], [-4.217, 8.072, 8.358], [-1.405, 8.072, 8.358], [-7.028, 8.072, 8.358], [-1.405, 1.933, 8.358], [-4.217, 6.148, 8.867], [-1.406, 6.148, 8.867], [-7.028, 6.148, 8.867], [1.406, 6.148, 8.867], [-5.624, 10.65, 10.166], [-5.621, 4.501, 10.16], [0.002, 4.515, 10.168], [-2.807, 4.507, 10.162], [-7.027, 5.65, 10.693], [-4.216, 5.645, 10.695], [1.406, 5.661, 10.693], [-1.406, 5.652, 10.703], [-5.62, 8.714, 10.676], [-2.814, 8.702, 10.674], [0.009, 2.583, 10.676], [-2.814, 2.569, 10.667], [-5.619, 6.793, 11.204], [-2.811, 6.79, 11.24], [0.007, 0.663, 11.189], [-0.005, 6.799, 11.218], [-7.028, 5.133, 12.557], [-4.231, 5.099, 12.529], [1.423, 5.164, 12.552], [-1.4, 5.122, 12.552], [-5.622, 6.239, 13.122], [-2.833, 6.183, 13.163], [0.016, 0.149, 13.116], [0.002, 6.242, 13.148], [-4.184, 9.35, 13.072], [-4.228, 3.185, 13.037], [1.442, 3.26, 13.099], [-1.424, 3.207, 13.058], [-4.225, 7.389, 13.592], [-1.47, 7.356, 13.726], [-7.008, 7.447, 13.515], [-1.406, 1.275, 13.53], [1.638, 12.144, 15.46], [-0.27, 10.336, 15.371], [-2.213, 8.469, 15.471], [-1.467, 12.703, 15.439], [-3.378, 10.859, 15.403], [-2.585, 15.228, 15.486], [-4.519, 13.272, 15.459], [-6.484, 11.435, 15.416], [-5.659, 15.872, 15.435], [0.925, 7.861, 15.433], [0.344, 5.692, 17.626], [1.168, 9.989, 17.642], [-0.792, 8.151, 17.63], [0.05, 12.424, 17.666], [-1.924, 10.588, 17.629], [-3.872, 8.733, 17.637], [-3.037, 13.031, 17.652], [-5.004, 11.186, 17.622], [-4.163, 15.486, 17.646], [-6.135, 13.664, 17.622], [1.607, 12.12, 19.893], [-0.361, 10.278, 19.893], [-2.329, 8.436, 19.893], [-1.485, 12.734, 19.893], [-3.453, 10.892, 19.893], [-2.61, 15.19, 19.893], [-4.578, 13.348, 19.893], [-6.546, 11.506, 19.893], [-5.702, 15.804, 19.893], [0.764, 7.822, 19.893], [0.342, 5.673, 22.116], [1.186, 9.971, 22.116], [-0.782, 8.129, 22.116], [0.061, 12.427, 22.116], [-1.907, 10.585, 22.116], [-3.875, 8.743, 22.116], [-3.032, 13.041, 22.116], [-5.0, 11.199, 22.116], [-4.156, 15.497, 22.116], [-6.124, 13.655, 22.116]]}, "structure_relaxed_by_DFT": {"cell_angstrom": [[2.811, 6.14, 0.0], [-8.434, 6.14, 0.0], [0.0, 0.0, 27.616]], "elements": ["O", "O", "O", "O", "Co", "Co", "Co", "Co", "Pt", "Pt", "Pt", "Pt", "O", "O", "O", "O", "O", "O", "O", "O", "Co", "Co", "Co", "Co", "Pt", "Pt", "Pt", "Pt", "O", "O", "O", "O", "O", "O", "O", "O", "Co", "Co", "Co", "Co", "Pt", "Pt", "Pt", "Pt", "O", "O", "O", "O", "O", "O", "O", "O", "Co", "Co", "Co", "Co", "Pt", "Pt", "Pt", "Pt", "O", "O", "O", "O", "Mo", "Mo", "Mo", "Mo", "Mo", "Mo", "Mo", "Mo", "Mo", "Mo", "Mo", "Mo", "Mo", "Mo", "Mo", "Mo", "Mo", "Mo", "Mo", "Mo", "Mo", "Mo", "Mo", "Mo", "Mo", "Mo", "Mo", "Mo", "Mo", "Mo", "Mo", "Mo", "Mo", "Mo", "Mo", "Mo", "Mo", "Mo", "Mo", "Mo"], "positions_angstrom": [[-5.624, 9.327, 5.5], [-2.812, 9.327, 5.5], [-0.001, 3.188, 5.5], [-2.812, 3.188, 5.5], [-4.218, 10.397, 6.016], [-4.218, 4.258, 6.016], [1.405, 4.258, 6.016], [-1.407, 4.258, 6.016], [-5.624, 7.451, 6.072], [-2.812, 7.451, 6.072], [-0.001, 1.312, 6.072], [-0.001, 7.451, 6.072], [-5.623, 11.619, 6.495], [-5.623, 5.479, 6.495], [-0.001, 5.479, 6.495], [-2.812, 5.479, 6.495], [-4.217, 9.992, 7.828], [-4.217, 3.852, 7.828], [1.406, 3.852, 7.828], [-1.406, 3.852, 7.828], [-5.623, 11.143, 8.325], [-5.623, 5.004, 8.325], [0.0, 5.004, 8.325], [-2.811, 5.004, 8.325], [-4.217, 8.072, 8.358], [-1.405, 8.072, 8.358], [-7.028, 8.072, 8.358], [-1.405, 1.933, 8.358], [-4.217, 6.148, 8.867], [-1.406, 6.148, 8.867], [-7.028, 6.148, 8.867], [1.406, 6.148, 8.867], [-5.622, 10.646, 10.165], [-5.624, 4.496, 10.161], [0.002, 4.509, 10.167], [-2.813, 4.499, 10.161], [-7.027, 5.65, 10.696], [-4.219, 5.642, 10.693], [1.408, 5.657, 10.694], [-1.408, 5.647, 10.696], [-5.62, 8.713, 10.679], [-2.815, 8.699, 10.673], [0.004, 2.578, 10.679], [-2.82, 2.565, 10.671], [-5.62, 6.791, 11.207], [-2.814, 6.786, 11.228], [0.004, 0.659, 11.19], [-0.009, 6.794, 11.213], [-7.03, 5.142, 12.541], [-4.236, 5.104, 12.511], [1.425, 5.168, 12.538], [-1.404, 5.122, 12.524], [-5.627, 6.253, 13.116], [-2.83, 6.185, 13.135], [0.005, 0.161, 13.118], [-0.0, 6.234, 13.118], [-4.187, 9.347, 13.042], [-4.224, 3.18, 13.023], [1.435, 3.257, 13.055], [-1.423, 3.201, 13.022], [-4.213, 7.386, 13.578], [-1.461, 7.346, 13.698], [-7.014, 7.453, 13.514], [-1.433, 1.274, 13.534], [1.638, 12.184, 15.438], [-0.245, 10.366, 15.364], [-2.22, 8.512, 15.484], [-1.45, 12.708, 15.424], [-3.346, 10.874, 15.391], [-2.558, 15.265, 15.469], [-4.505, 13.285, 15.465], [-6.46, 11.448, 15.416], [-5.641, 15.895, 15.417], [0.949, 7.89, 15.454], [0.397, 5.691, 17.626], [1.22, 10.013, 17.645], [-0.736, 8.159, 17.627], [0.106, 12.442, 17.665], [-1.864, 10.606, 17.627], [-3.83, 8.743, 17.642], [-2.995, 13.049, 17.655], [-4.95, 11.192, 17.631], [-4.121, 15.501, 17.66], [-6.087, 13.68, 17.628], [1.656, 12.132, 19.877], [-0.312, 10.29, 19.877], [-2.28, 8.448, 19.877], [-1.437, 12.746, 19.877], [-3.405, 10.904, 19.877], [-2.562, 15.202, 19.877], [-4.529, 13.36, 19.877], [-6.497, 11.518, 19.877], [-5.654, 15.816, 19.877], [0.812, 7.834, 19.877], [0.39, 5.685, 22.1], [1.234, 9.983, 22.1], [-0.734, 8.141, 22.1], [0.109, 12.439, 22.1], [-1.859, 10.597, 22.1], [-3.827, 8.755, 22.1], [-2.983, 13.053, 22.1], [-4.951, 11.211, 22.1], [-4.108, 15.509, 22.1], [-6.076, 13.667, 22.1]]}, "notes_on_the_results": {"warnings": ["The ceramic itself would cleave for less than the work of adhesion, at 3.78 J/m².", "By PET-MAD's energies of known phases, these two would react, by 0.31 eV an atom. This is their contact before any new phase has grown."]}, "run_times": ["search of a film's placings with PET-MAD (104 atoms): 55 s on 16 vCPUs (AMD EPYC).", "r²SCAN+rVV10 relaxation of a slab, 5 runs (40 to 104 atoms): 37 to 385 s each on 16 vCPUs (AMD EPYC, Intel Xeon)."]}